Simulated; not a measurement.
{"series": "dissociative adsorption, as the site changes (reaction: AsH₃(g) → AsH₂* + H*; crystal: Si; face: (001)-2×1 with rebonded SB steps; cover of the other sites: H)", "what_changes": "the site", "about": "These values are gathered from the members' own records, and the series may have further members that aren't given here. A pair of members is compared in the methods that have both. The methods disagree on it if two put it in opposite orders, each by more than any stated margin, and it's otherwise too close to tell if one is within that margin. Signs are counted likewise. A percentage is null where the mean size is within the margin. Agreement between methods doesn't show that they're right.", "quantities": [{"quantity": "the adsorption energy, in eV", "methods_and_checks": [{"for": ["at the two atoms of the upper terrace's last dimer (bare Si and bare Si)"], "about": "Plane-wave PAW DFT on slabs in the DFT code, with no zero-point terms. A learned potential proposed the structures, r²SCAN+rVV10 converged them, and any other method is a single point on those. This sort of step missed our check against measurements. Against 3 measured activation energies of hydrides' and HCl's sticking on Si(001) and Ge(001), with zero-point terms added and the lowest of our mechanisms for each, r²SCAN+rVV10 was off by 0.33 eV on average (98% of their mean size), and too low in each. On the same structures the error was 0.26 eV (77%) in HSE06-D3(BJ), 0.21 eV (62%) in rev-vdW-DF2, 0.19 eV (57%) in RPBE. An apparent activation energy of sticking is only a rough measure of the saddle's energy from the gas. RPBE has no dispersion term, so can put a state that dispersion binds, as it does a large adsorbed molecule, far too high. The methods' agreement is therefore also counted without it. A value “on a cluster” is a hybrid's on the slab, corrected to the named method on a cluster that is cut from it, and so isn't independent of that hybrid's."}, {"for": ["at two neighbouring rebonded atoms at a step's foot (bare Si and bare Si)"], "about": "Plane-wave PAW DFT on slabs in the DFT code, with no zero-point terms. A learned potential proposed the structures, r²SCAN+rVV10 converged them, and any other method is a single point on those. This sort of step missed our check against measurements. Against 3 measured activation energies of hydrides' and HCl's sticking on Si(001) and Ge(001), with zero-point terms added and the lowest of our mechanisms for each, r²SCAN+rVV10 was off by 0.33 eV on average (98% of their mean size), and too low in each. On the same structures the error was 0.26 eV (77%) in HSE06-D3(BJ), 0.21 eV (62%) in rev-vdW-DF2, 0.19 eV (57%) in RPBE. An apparent activation energy of sticking is only a rough measure of the saddle's energy from the gas. RPBE has no dispersion term, so can put a state that dispersion binds, as it does a large adsorbed molecule, far too high. The methods' agreement is therefore also counted without it."}], "members": [{"member": "at the two atoms of the upper terrace's last dimer (bare Si and bare Si)", "r²SCAN+rVV10": -0.64, "CCSD(T) on a cluster": -0.56, "HSE06-D3(BJ)": -0.81, "rev-vdW-DF2": -0.57, "RPBE": -0.26, "ωB97M-V on a cluster": -0.73}, {"member": "at two neighbouring rebonded atoms at a step's foot (bare Si and bare Si)", "r²SCAN+rVV10": -0.66, "HSE06-D3(BJ)": -0.88, "rev-vdW-DF2": -0.77, "RPBE": -0.36}], "agreement": {"margin": 0.03, "all methods but CCSD(T) on a cluster and RPBE and ωB97M-V on a cluster": {"on_each_member's_sign": {"agree": 2, "disagree": 0}, "on_each_pair's_order": {"agree": 0, "disagree": 0, "too_close_to_tell": 1}}, "all methods": {"on_each_member's_sign": {"agree": 2, "disagree": 0}, "on_each_pair's_order": {"agree": 0, "disagree": 0, "too_close_to_tell": 1}}, "HSE06-D3(BJ) against r²SCAN+rVV10": {"on_each_member's_sign": {"agree": 2, "disagree": 0}, "on_each_pair's_order": {"agree": 0, "disagree": 0, "too_close_to_tell": 1}, "mean_difference": -0.195, "mean_absolute_difference_as_percent_of_the_mean_size": 30.0, "mean_absolute_difference_in_changes_between_members_as_percent_of_their_mean_size": null}, "rev-vdW-DF2 against r²SCAN+rVV10": {"on_each_member's_sign": {"agree": 2, "disagree": 0}, "on_each_pair's_order": {"agree": 0, "disagree": 0, "too_close_to_tell": 1}, "mean_difference": -0.02, "mean_absolute_difference_as_percent_of_the_mean_size": 13.8, "mean_absolute_difference_in_changes_between_members_as_percent_of_their_mean_size": null}, "RPBE against r²SCAN+rVV10": {"on_each_member's_sign": {"agree": 2, "disagree": 0}, "on_each_pair's_order": {"agree": 0, "disagree": 0, "too_close_to_tell": 1}, "mean_difference": 0.34, "mean_absolute_difference_as_percent_of_the_mean_size": 52.3, "mean_absolute_difference_in_changes_between_members_as_percent_of_their_mean_size": null}}}, {"quantity": "the reaction energy, in eV", "methods_and_checks": [{"for": ["at the two atoms of the upper terrace's last dimer (bare Si and bare Si)"], "about": "Plane-wave PAW DFT on slabs in the DFT code, with no zero-point terms. A learned potential proposed the structures, r²SCAN+rVV10 converged them, and any other method is a single point on those. This sort of step missed our check against measurements. Against 3 measured activation energies of hydrides' and HCl's sticking on Si(001) and Ge(001), with zero-point terms added and the lowest of our mechanisms for each, r²SCAN+rVV10 was off by 0.33 eV on average (98% of their mean size), and too low in each. On the same structures the error was 0.26 eV (77%) in HSE06-D3(BJ), 0.21 eV (62%) in rev-vdW-DF2, 0.19 eV (57%) in RPBE. An apparent activation energy of sticking is only a rough measure of the saddle's energy from the gas. RPBE has no dispersion term, so can put a state that dispersion binds, as it does a large adsorbed molecule, far too high. The methods' agreement is therefore also counted without it. A value “on a cluster” is a hybrid's on the slab, corrected to the named method on a cluster that is cut from it, and so isn't independent of that hybrid's."}, {"for": ["at two neighbouring rebonded atoms at a step's foot (bare Si and bare Si)"], "about": "Plane-wave PAW DFT on slabs in the DFT code, with no zero-point terms. A learned potential proposed the structures, r²SCAN+rVV10 converged them, and any other method is a single point on those. This sort of step missed our check against measurements. Against 3 measured activation energies of hydrides' and HCl's sticking on Si(001) and Ge(001), with zero-point terms added and the lowest of our mechanisms for each, r²SCAN+rVV10 was off by 0.33 eV on average (98% of their mean size), and too low in each. On the same structures the error was 0.26 eV (77%) in HSE06-D3(BJ), 0.21 eV (62%) in rev-vdW-DF2, 0.19 eV (57%) in RPBE. An apparent activation energy of sticking is only a rough measure of the saddle's energy from the gas. RPBE has no dispersion term, so can put a state that dispersion binds, as it does a large adsorbed molecule, far too high. The methods' agreement is therefore also counted without it."}], "members": [{"member": "at the two atoms of the upper terrace's last dimer (bare Si and bare Si)", "r²SCAN+rVV10": -2.48, "CCSD(T) on a cluster": -2.44, "HSE06-D3(BJ)": -2.57, "rev-vdW-DF2": -2.29, "RPBE": -2.0, "ωB97M-V on a cluster": -2.61}, {"member": "at two neighbouring rebonded atoms at a step's foot (bare Si and bare Si)", "r²SCAN+rVV10": -2.72, "HSE06-D3(BJ)": -2.85, "rev-vdW-DF2": -2.69, "RPBE": -2.29}], "agreement": {"margin": 0.03, "all methods but CCSD(T) on a cluster and RPBE and ωB97M-V on a cluster": {"on_each_member's_sign": {"agree": 2, "disagree": 0}, "on_each_pair's_order": {"agree": 1, "disagree": 0}}, "all methods": {"on_each_member's_sign": {"agree": 2, "disagree": 0}, "on_each_pair's_order": {"agree": 1, "disagree": 0}}, "HSE06-D3(BJ) against r²SCAN+rVV10": {"on_each_member's_sign": {"agree": 2, "disagree": 0}, "on_each_pair's_order": {"agree": 1, "disagree": 0}, "mean_difference": -0.11, "mean_absolute_difference_as_percent_of_the_mean_size": 4.2, "mean_absolute_difference_in_changes_between_members_as_percent_of_their_mean_size": 16.7}, "rev-vdW-DF2 against r²SCAN+rVV10": {"on_each_member's_sign": {"agree": 2, "disagree": 0}, "on_each_pair's_order": {"agree": 1, "disagree": 0}, "mean_difference": 0.11, "mean_absolute_difference_as_percent_of_the_mean_size": 4.2, "mean_absolute_difference_in_changes_between_members_as_percent_of_their_mean_size": 66.7}, "RPBE against r²SCAN+rVV10": {"on_each_member's_sign": {"agree": 2, "disagree": 0}, "on_each_pair's_order": {"agree": 1, "disagree": 0}, "mean_difference": 0.455, "mean_absolute_difference_as_percent_of_the_mean_size": 17.5, "mean_absolute_difference_in_changes_between_members_as_percent_of_their_mean_size": 20.8}}}]}